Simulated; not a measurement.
{"title": "A matched pair for the selective deposition of Mo: MoO₂Cl₂, with SiMe₂(NMe₂)₂ as the inhibitor, on Mo(110) and on SiOCH", "precursor": "MoO₂Cl₂ [dichlorodioxomolybdenum]", "inhibitor": "SiMe₂(NMe₂)₂ [bis(dimethylamino)dimethylsilane]", "co-reactant": "H₂ [hydrogen]", "series": ["Selective deposition: each precursor, after SiMe₂(NMe₂)₂ [bis(dimethylamino)dimethylsilane], on two surfaces. The first is bare Mo(110), and the second is methylated amorphous SiO₂ (a model of SiOCH), with 2.8 Si–CH₃ and 1.4 OH per nm²", "Selective deposition: MoO₂Cl₂ [dichlorodioxomolybdenum], after each inhibitor, on two surfaces. The first is bare Mo(110), and the second is methylated amorphous SiO₂ (a model of SiOCH), with 2.8 Si–CH₃ and 1.4 OH per nm²", "Selective deposition: MoO₂Cl₂ [dichlorodioxomolybdenum], after SiMe₂(NMe₂)₂ [bis(dimethylamino)dimethylsilane], on two surfaces. The first is bare Mo(110), and the second is each member in turn"], "method": "Plane-wave PAW DFT, on periodic slabs. Learned potentials quenched any glass and proposed the poses and paths, and r²SCAN+rVV10 refined the lowest, so it gives the structures, bond lengths and charges. The other functionals' energies are single points on those structures, with hybrids only where the slab has a gap. A lower pose or path may exist, and only a few sorts of first reaction were searched. On a layer those were up to three sorts at what is left of the surface, and one attack on the inhibitor.", "known_errors": "Such calculations failed our test of whether they predict a measured selectivity. A kinetic rule, which we fixed beforehand, turned their energies into a call of growth on one surface, on the other, or with no selectivity. It was right for 22 of 50 published cases (44%), where always saying “no selectivity” is right for 25. Of the 25 selective cases it got 6 and had 3 backwards, and it called 9 of the other 25 selective. Where all the functionals agreed it was right for 19 of 38. On 24 further cases it got 11, as does that same guess. This tests the slabs, the energies and that rule together, and says nothing of any one energy's accuracy. The simpler comparisons of rates that are given here weren't tested themselves, and neither they nor the methods' agreement should be read as a forecast of whether or where a film grows. Each surface is one small, ideal patch, which is taken to stay as it is. A rate is that of the most reactive site that was found, however scarce, so a face with few such sites can seem as reactive as one with many. Steps, grain boundaries, dirt, later reactions, the precursor's decomposition in the gas and the growth of nuclei are left out, so a ratio of first steps' rates isn't a film's selectivity. This method's transition states missed our check against measurements: r²SCAN+rVV10 put 18 of 19, mostly of small molecules on silicon and metals, lower against the gas than experiments do, and was off by 0.38 eV on average (76% of their mean size, or 3.7 decades in a rate at 250 °C), and rev-vdW-DF2 by 0.30 eV (59%). A second check judged r²SCAN+rVV10's mean errors by pass marks that we fixed beforehand. Its measurements are mostly of small molecules, and its desorptions mostly of weakly bound ones, near 200 K. The 55 free-energy barriers to desorption from metals were 22% off, mostly too high, which passes, but is no better than guessing one value for all (rev-vdW-DF2 was 30% off, mostly too low, and misses). Without Au and Ag r²SCAN+rVV10's error is 32%, which would miss. The 31 on bare oxides and graphite were 18% off, which passes (rev-vdW-DF2 was 29% off, and misses). The 20 prefactors of desorption were 1.5 decades off, mostly too high, which only just passes, but is no better than guessing one value for all. The 16 free-energy barriers to a first reaction on metals were 26% off, mostly too low, which misses (rev-vdW-DF2 was 26% off, mostly too low, and misses). The 14 free-energy barriers to a layer's decomposition on metals were 51% off, mostly too high, which misses, and is no better than guessing one value for all (rev-vdW-DF2 was 50% off, and misses). The worst was four times too high, in a perfect layer that left its fragments no free site, and 3 more layers gave no value. The 10 chances that a precursor reacts at a collision were 4.2 decades off, too high in 8, which misses, and is no better than guessing one value for all (rev-vdW-DF2 was 4.0 decades off, too high in 8, and misses). About half of those references are our estimates from the dose that saturates a face, whereas the calculation is for its best site. The 12 chances that H₂ or CH₄ reacts at a collision with a metal were 1.6 decades off, too high in 12, which passes (rev-vdW-DF2 was 1.0 decades off, too high in 10, and passes). The 43 full layers' densities were 27% off, which misses. On metals the outcome was right for 42 of 43 molecules that react on heating, and 18 of 27 that leave whole, which misses. Another 5 of its slowest cases hadn't ended. No rate was checked for a precursor of Mo, Ru or Hf, on a native oxide, or for any precursor on a layer. The SiOCH slab may not be in its lowest form. ", "definitions": "Energies are electronic ones, in eV, with no zero-point term. A binding energy, a top and a reaction energy count from the surface and the molecule apart, and are negative where they lie lower. A reaction's top is its highest saddle, or what stands in for one, and its products may lie higher still. Its barrier is that top above the whole molecule's bound state, as it's given. No barrier was searched between that state and the gas or a path's start, so the desorption barrier is taken as the binding's size. A reaction's values are those of the site where its path was followed, and its product may lie lower at another. A table of the fastest reaction's rates takes each method's own fastest at each temperature. But on a layer each reaction's way in from the gas was followed too, and gives the top where it's the harder step. A layer's loss counts from the intact layer, with any co-reactant apart. It's that of one of the better-held molecules, so a weaker one may go sooner, and the last ones later. A method that has no value for it is given r²SCAN+rVV10's in the fates. Those and the uptakes are a freshly dosed layer's, before any co-reactant. A star marks what is bound to the surface, and ·H a molecule or ligand that has taken up a hydrogen.", "rates": {"about": "Rates are by transition-state theory, from each named method's energies on r²SCAN+rVV10's structures, with a value for each temperature. The spread is the range of the methods' logarithms. rev-vdW-DF2 and optB88-vdW are close kin, so their agreement shows little. Gases are ideal, with their translation, rigid rotation, symmetry number and spin. Calculated vibrations are r²SCAN+rVV10's harmonic ones, of the whole molecule and of the surface's light atoms that it engages. A small imaginary one counts as real, and any under 50 cm⁻¹ is raised to that. Vibrations from the clean face are r²SCAN+rVV10's harmonic ones for the same sort of state without the inhibitor, so they leave out any entropy that crowding takes. Estimated vibrations come from a rule of ours, which turns a gas's rigid motions into soft vibrations and is fitted to calculated ones, so their prefactors are only typical ones. On 919 calculated states, most of them outside that fit, it misses the free energy's thermal part by 12% on average (about 13-fold in a rate at 280 °C), and by far more with bulky ligands, so it's shifted to match a like calculated state where there is one. Every site is taken to cover 0.2 nm², to match the calculated one, to ignore its neighbours and to trap each molecule that strikes it while it's empty. Desorption follows from that by detailed balance. “At once” marks a constant over kT/h, about 10¹³ s⁻¹, where this theory fails and no spread is given. A reaction's rate is how fast an unreacted site is converted for good, if that were its only reaction. A product can fall back until its by-product leaves, or until a further step uses it up, which is assumed to take a second. Only the time that a site spends unreacted is counted, so a rate can exceed that step's. A reaction with no barrier, whose product lies below the bound molecule, is taken straight from the gas, with no wait as that molecule, so its rate is an upper limit. A layer's group that leaves as a molecule counts as lost only once it's in the gas. An H atom that splits off an arriving molecule on a metal is assumed not to return. The rate includes the wait for a molecule, so it can't exceed the collisions, and methods that all reach that limit may still differ on the barrier. Tunnelling, other conformers and a weakly bound molecule's free gliding are left out, so the spread isn't the whole error. These are single steps on an ideal face, and not rates of growth.", "celsius": [250, 400, 550], "pressures_Pa": {"precursor": 10, "inhibitor": 100, "co-reactant": 100}}, "surfaces": {"Mo(110)": {"is": "bare Mo(110)", "work_function_eV": {"r²SCAN+rVV10": 4.74}}, "SiOCH": {"is": "methylated amorphous SiO₂ (a model of SiOCH), with 2.8 Si–CH₃ and 1.4 OH per nm²", "note": "This is one patch of 1.5 nm² of one glass, whose sites differ from each other and from other patches'. It has strained small rings, and hollows about 5 Å deep. Its methyls are all on top, where a real low-k film also has them inside, and often pores.", "slab's_band_edges_from_the_vacuum_eV": {"r²SCAN+rVV10": {"highest_filled": -7.73, "lowest_empty": -1.43}, "HSE06-D3(BJ)": {"highest_filled": -8.57, "lowest_empty": -1.24}}}}, "precursor_on_the_clean_surfaces": {"Mo(110)": {"cell": "1.12 nm², 64 atoms before the gas, 3×3 k-points and 540 eV", "doubts": ["Some of these results are doubtful; see the notes after them."], "whole_molecule": {"held_by": "4 bonds between its Mo and the face's Mo, 4 bonds between its O and the face's Mo and 5 bonds between its Cl and the face's Mo", "shortest_distances_Å": {"its Mo to the face's Mo": 2.39, "its O to the face's Mo": 1.91, "its Cl to the face's Mo": 2.51}, "its_most_stretched_bond": "Mo–Cl, by 27%", "bader_charge_of_the_bound_molecule_e": -2.42, "binding_energy_eV": {"r²SCAN+rVV10": -5.06, "rev-vdW-DF2": -4.54, "optB88-vdW": -4.52, "spread": "0.54 eV (11%)"}, "vibrations": "calculated", "desorption": {"log10_prefactor_per_second_at_400_C": 17.6, "log10_rate_constant_per_second": {"r²SCAN+rVV10": [-30.1, -19.5, -12.7], "rev-vdW-DF2": [-25.1, -15.5, -9.5], "optB88-vdW": [-24.9, -15.4, -9.4], "spread": [5.2, 4.1, 3.3]}}}, "fastest_reaction_by_r²SCAN+rVV10_at_400_C": {"equation": "MoO₂Cl₂ → MoO₂Cl* + Cl*", "doubts": ["Some of these results are doubtful; see the notes after them."], "sort": "scission of its Mo–Cl bond", "bader_charge_of_the_gas's_atoms_at_its_end_e": -2.71, "reaction_energy_eV": {"r²SCAN+rVV10": -5.98, "rev-vdW-DF2": -5.35, "optB88-vdW": -5.3, "spread": "0.68 eV (11%)"}, "vibrations": "calculated", "notes_on_the_results": {"doubts": ["No barrier was found on the path to its product, so its rate is an upper limit.", "Its reaction energy is that of a lower form of the product, to which no way was calculated."]}}, "other_reactions": [{"equation": "MoO₂Cl₂ → MoOCl* + O* + Cl*, in which further bonds part too", "doubts": ["Some of these results are doubtful; see the notes after them."], "r²SCAN+rVV10": {"reaction_energy_eV": -6.15}, "notes_on_the_results": {"doubts": ["Another proposed path, which might be lower, came to nothing in DFT.", "One of its bonds parts where no saddle was located, so its saddle is that of another stage.", "Bonds other than its own changed too, and the energies include that."]}}], "notes_on_the_results": {"doubts": ["The bound molecule has a bond far longer than in the gas (Mo–Cl, by 27%), so it's only loosely called whole.", "The single point of the bound molecule has a force of 0.18 eV/Å, where the run that made its structure had 0.02. That run had no spin, and the single point has moments."]}}, "SiOCH": "It isn't given here."}, "inhibitor_on_the_clean_surfaces": {"Mo(110)": {"cell": "1.12 nm², 64 atoms before the gas, 3×3 k-points and 510 eV", "doubts": ["Some of these results are doubtful; see the notes after them."], "whole_molecule": {"held_by": "2 bonds between its N and the face's Mo, 2 bonds between its Si and the face's Mo and 2 bonds between its C and the face's Mo", "shortest_distances_Å": {"its N to the face's Mo": 2.25, "its Si to the face's Mo": 2.76, "its C to the face's Mo": 2.63}, "its_most_stretched_bond": "Si–N, by 16%", "bader_charge_of_the_bound_molecule_e": -0.75, "binding_energy_eV": {"r²SCAN+rVV10": -1.84, "rev-vdW-DF2": -1.55, "optB88-vdW": -1.46, "spread": "0.38 eV (21%)"}, "vibrations": "calculated", "desorption": {"log10_prefactor_per_second_at_400_C": 21.1, "log10_rate_constant_per_second": {"r²SCAN+rVV10": [3.5, 7.4, 9.9], "rev-vdW-DF2": [6.2, 9.6, 11.7], "optB88-vdW": [7.1, 10.3, 12.2], "spread": [3.6, 2.9, 2.3]}}}, "fastest_reaction_by_r²SCAN+rVV10_at_400_C": {"equation": "SiMe₂(NMe₂)₂ → C₆H₁₇N₂Si* + H*, by C–H scission", "doubts": ["Some of these results are doubtful; see the notes after them."], "sort": "scission of one of its C–H bonds", "lengths_at_its_top_Å": {"C–H, parting": 1.44}, "bader_charge_of_the_gas's_atoms_at_its_end_e": -1.15, "reaction_energy_eV": {"r²SCAN+rVV10": -2.79, "rev-vdW-DF2": -2.43, "optB88-vdW": -2.37, "spread": "0.42 eV (15%)"}, "vibrations": "calculated and estimated", "log10_prefactor_per_second_at_400_C": 13.3, "notes_on_the_results": {"doubts": ["Its reaction energy is that of a lower form of the product, to which no way was calculated."]}}, "other_reactions": [{"equation": "SiMe₂(NMe₂)₂ → SiMe₂(NMe₂)* + NMe₂*", "doubts": ["Some of these results are doubtful; see the notes after them."], "r²SCAN+rVV10": {"reaction_energy_eV": -2.49}, "notes_on_the_results": {"doubts": ["At 400 °C its product mostly falls back.", "On its path the molecule comes near its periodic image, so the values include that contact."]}}], "notes_on_the_results": {"doubts": ["The bound molecule comes within 3.0 Å of its periodic image, so its energy includes that contact."]}}, "SiOCH": {"cell": "1.45 nm², 109 atoms before the gas, 1×1 k-points and 540 eV", "whole_molecule": {"held_by": "1 hydrogen bond between its N and the face's H", "shortest_distances_Å": {"its N to the face's H": 1.6}, "bader_charge_of_the_bound_molecule_e": 0.1, "binding_energy_eV": {"r²SCAN+rVV10": -0.92, "rev-vdW-DF2": -0.86, "optB88-vdW": -1.1, "HSE06-D3(BJ)": -0.95, "ωB97M-V": -0.9, "spread": "0.24 eV (26%)"}, "vibrations": "calculated", "desorption": {"log10_prefactor_per_second_at_400_C": 18.0, "log10_rate_constant_per_second": {"r²SCAN+rVV10": [10.4, 12.1, 13.2], "rev-vdW-DF2": [10.8, 12.5, "at once"], "optB88-vdW": [8.6, 10.7, 12.0], "HSE06-D3(BJ)": [10.0, 11.8, 12.9], "ωB97M-V": [10.5, 12.2, "at once"], "spread": [2.2, 1.8, null]}}}, "fastest_reaction_by_r²SCAN+rVV10_at_400_C": {"equation": "O–H* + SiMe₂(NMe₂)₂ → O–SiMe₂(NMe₂)* + HNMe₂", "sort": "exchange of its NMe₂ with the face's O–H", "lengths_at_its_top_Å": {"O–H, parting": 1.72, "H–N, forming": 1.04, "Si–O, forming": 2.26}, "reaction_energy_with_the_by_product_in_the_gas_eV": {"r²SCAN+rVV10": -1.1, "rev-vdW-DF2": -1.01, "optB88-vdW": -1.2, "HSE06-D3(BJ)": -1.18, "ωB97M-V": -1.14, "spread": "0.19 eV (17%)"}, "desorption_barrier_of_the_by_product_eV": {"r²SCAN+rVV10": 0.42, "rev-vdW-DF2": 0.39, "optB88-vdW": 0.57, "HSE06-D3(BJ)": 0.47, "ωB97M-V": 0.46, "spread": "0.18 eV (43%)"}, "vibrations": "calculated", "log10_prefactor_per_second_at_400_C": 11.0}}}, "inhibitor_layers": {"Mo(110)": {"form": "a layer of SiC₆H₁₇N₂ from SiMe₂(NMe₂)₂, held by C–Mo and N–Mo bonds (SiMe₂(NMe₂)₂ → SiC₆H₁₇N₂* + ½ H₂)", "doubts": ["Some of these results are doubtful; see the notes after them."], "molecules_in_the_cell": 3, "molecules_per_nm2": 2.0, "height_Å": 5.6, "bonds_to_the_face": {"C–Mo": {"for_each_molecule": 2.3, "mean_Å": 2.39}, "N–Mo": {"for_each_molecule": 1.7, "mean_Å": 2.5}}, "share_of_the_face_hidden_from_above": 0.94, "widest_opening_from_above_Å": 1.3, "widest_opening_with_one_missing_Å": 5.2, "energy_of_adding_the_first_eV": {"r²SCAN+rVV10": -2.08, "rev-vdW-DF2": -1.85, "optB88-vdW": -1.8, "spread": "0.28 eV (13%)"}, "loss_by_heat": {"equation": "C₆H₁₇N₂Si* → CH₂* + C₅H₁₅N₂Si*", "doubts": ["Only the scission of one of each molecule's Si–C bonds was searched. Its other bonds may part far sooner.", "Some of these results are doubtful; see the notes after them."], "reaction_energy_eV": {"r²SCAN+rVV10": -0.36, "rev-vdW-DF2": -0.3, "optB88-vdW": -0.18, "spread": "0.18 eV (50%)"}, "vibrations": "calculated and estimated", "log10_rate_of_crossing_its_top_per_molecule_per_second": {"r²SCAN+rVV10": [10.7, 11.2, 11.5], "rev-vdW-DF2": [11.1, 11.5, 11.7], "optB88-vdW": [10.3, 10.9, 11.2], "spread": [0.8, 0.6, 0.5]}, "notes_on_the_results": {"doubts": ["By r²SCAN+rVV10 at 400 °C its product mostly falls back, so its rate of crossing is an upper limit on its decomposing by this path.", "In C₆H₁₇N₂Si* → CH₂* + C₅H₁₅N₂Si* nothing was followed to the gas. Its products lie where the path ended, which may be far above their lowest places. So the molecule may decompose nearly as fast as it crosses that top."]}}, "notes_on_the_results": {"doubts": ["The program warned of the cell with 4 molecules (density in vacuum)."]}}, "SiOCH": {"form": "a layer of SiC₄H₁₂N from SiMe₂(NMe₂)₂, held by Si–O bonds, in place of some of the face's H (SiMe₂(NMe₂)₂ + H* → SiC₄H₁₂N* + C₂H₇N)", "doubts": ["Some of these results are doubtful; see the notes after them."], "molecules_in_the_cell": 1, "molecules_per_nm2": 0.7, "height_Å": 3.2, "bonds_to_the_face": {"Si–O": {"for_each_molecule": 1.0, "mean_Å": 1.64}}, "share_of_the_face_hidden_from_above": 0.26, "widest_opening_from_above_Å": 9.1, "face's_protons_left_in_the_cell": {"O–H": 1}, "energy_of_adding_the_first_eV": {"r²SCAN+rVV10": -1.12, "rev-vdW-DF2": -1.04, "optB88-vdW": -1.25, "HSE06-D3(BJ)": -1.21, "ωB97M-V": -1.17, "spread": "0.21 eV (19%)"}, "loss_by_H₂": {"equation": "C₄H₁₂NSi* + H₂ → C₄H₁₃NSi + H*", "reaction_energy_with_the_by_product_in_the_gas_eV": {"r²SCAN+rVV10": 1.63, "rev-vdW-DF2": 1.53, "optB88-vdW": 1.8, "HSE06-D3(BJ)": 1.63, "ωB97M-V": 1.66, "spread": "0.27 eV (17%)"}, "vibrations": "calculated", "log10_rate_per_molecule_per_second": {"r²SCAN+rVV10": [-21.5, -16.0, -12.5], "rev-vdW-DF2": [-20.4, -15.1, -11.8], "optB88-vdW": [-21.2, -15.8, -12.3], "HSE06-D3(BJ)": [-21.6, -16.1, -12.6], "ωB97M-V": [-22.8, -17.0, -13.3], "spread": [2.4, 1.9, 1.5]}}, "notes_on_the_results": {"doubts": ["The layer that we call full hides 26% of the face, not counting the face's own groups, and has an opening 9.1 Å wide. One more molecule can be added, and only our criterion on its energy stops the layer there."]}}}, "precursor_on_a_full_layer": {"Mo(110)": {"note": "These take the layer as given, though r²SCAN+rVV10 doesn't show it to stay at 250 or 400 or 550 °C.", "cell": "1.54 nm², with 166 atoms in the slab and its layer, 2×2 k-points and a cutoff of 540 eV", "doubts": ["Some of these results are doubtful; see the notes after them."], "not_searched": ["No further reaction was searched, since in the learned potential the precursor reacts freely with the face itself."], "whole_molecule": {"held_by": "the charge that it has traded with the surface, with no bond or hydrogen bond, going by distances", "shortest_distances_Å": {"its Mo to an inhibitor's H": 2.86}, "height_of_its_Mo_above_the_undisturbed_layer's_highest_heavy_atom_Å": 0.4, "bader_charge_of_the_bound_molecule_e": -0.83, "binding_energy_eV": {"r²SCAN+rVV10": -1.45, "rev-vdW-DF2": -1.16, "optB88-vdW": -1.39, "spread": "0.29 eV (20%)"}, "vibrations": "estimated", "desorption": {"log10_prefactor_per_second_at_400_C": 16.4, "log10_rate_constant_per_second": {"r²SCAN+rVV10": [3.8, 6.7, 8.4], "rev-vdW-DF2": [6.6, 8.8, 10.2], "optB88-vdW": [4.4, 7.1, 8.8], "spread": [2.8, 2.1, 1.8]}}}, "notes_on_the_results": {"doubts": ["The bound precursor is partly or wholly an ion, with no bond to the face or the layer. Such ions repel, so this binding holds only for about one to a cell, and doesn't show that they would fill the sites. No hybrid checked that transfer of charge, which semilocal functionals tend to overstate."]}}, "SiOCH": {"cell": "1.45 nm², with 126 atoms in the slab and its layer, 1×1 k-points and a cutoff of 540 eV", "whole_molecule": {"held_by": "no bond or hydrogen bond, going by distances", "shortest_distances_Å": {"its Mo to the face's H": 3.12}, "height_of_its_Mo_above_the_undisturbed_layer's_highest_heavy_atom_Å": -1.1, "bader_charge_of_the_bound_molecule_e": -0.01, "binding_energy_eV": {"r²SCAN+rVV10": -0.5, "rev-vdW-DF2": -0.43, "optB88-vdW": -0.64, "HSE06-D3(BJ)": -0.68, "spread": "0.25 eV (50%)"}, "vibrations": "estimated", "desorption": {"log10_rate_constant_per_second": {"r²SCAN+rVV10": [13.0, "at once", "at once"], "rev-vdW-DF2": ["at once", "at once", "at once"], "optB88-vdW": [11.6, 12.7, "at once"], "HSE06-D3(BJ)": [11.3, 12.5, 13.2]}}}, "fastest_reaction_by_r²SCAN+rVV10_at_400_C": {"equation": "O–H* + MoO₂Cl₂ → O–MoO₂Cl* + HCl", "sort": "exchange of its Cl with the face's O–H", "lengths_at_its_top_Å": {"O–H, parting": 1.32, "H–Cl, forming": 1.45, "Mo–O, forming": 2.02}, "reaction_energy_with_the_by_product_in_the_gas_eV": {"r²SCAN+rVV10": 0.38, "rev-vdW-DF2": 0.41, "optB88-vdW": 0.21, "HSE06-D3(BJ)": 0.18, "spread": "0.23 eV (61%)"}, "desorption_barrier_of_the_by_product_eV": {"r²SCAN+rVV10": 0.27, "rev-vdW-DF2": 0.26, "optB88-vdW": 0.31, "HSE06-D3(BJ)": 0.3, "spread": "0.05 eV (19%)"}, "vibrations": "calculated and estimated", "log10_prefactor_per_second_at_400_C": 12.5}}}, "precursor_on_a_layer_with_one_molecule_missing": {"Mo(110)": {"note": "These take the layer as given, though r²SCAN+rVV10 doesn't show it to stay at 250 or 400 or 550 °C.", "cell": "1.54 nm², with 140 atoms in the slab and its layer, 2×2 k-points and a cutoff of 540 eV", "not_searched": ["No further reaction was searched, since in the learned potential the precursor reacts freely with the face itself."], "whole_molecule": "No adsorbed state in which it stays whole is given.", "fastest_reaction_by_r²SCAN+rVV10_at_400_C": {"equation": "MoO₂Cl₂ → MoO₂Cl* + Cl*", "doubts": ["Some of these results are doubtful; see the notes after them."], "sort": "scission of its Mo–Cl bond", "reaction_energy_eV": {"r²SCAN+rVV10": -5.49, "rev-vdW-DF2": -4.95, "optB88-vdW": -5.02, "spread": "0.54 eV (10%)"}, "vibrations": "from the clean face", "notes_on_the_results": {"doubts": ["No barrier was found on the path to its product, so its rate is an upper limit.", "That nothing hinders its way from the gas is the learned potential's finding alone."]}}, "other_reactions": [{"equation": "MoO₂Cl₂ → its products* (Mo–Cl parted)", "doubts": ["Some of these results are doubtful; see the notes after them."], "r²SCAN+rVV10": {"reaction_energy_eV": -5.82}, "notes_on_the_results": {"doubts": ["No barrier was found.", "That nothing hinders its way from the gas is the learned potential's finding alone."]}}], "notes_on_the_results": {"doubts": ["No sound bound state of the whole precursor was found, but a pose reacted as DFT relaxed it."]}}, "SiOCH": "The cell holds one molecule, so this is the clean surface."}, "comparison": {"about": "These are calculated steps on ideal slabs, and no forecast of whether or where a film grows, even where the methods agree. A rule that we built on such steps called 22 of 50 published cases of selective deposition rightly (44%), where always saying “no selectivity” gets 25. What follows comes from the same states as the rates above. The precursor's uptake is how often an empty site gains it for at least a second. Where the bound molecule stays that long, every collision is assumed to count, less any that a calculated saddle before that state turns back. Otherwise it's the collisions times the chance of its likeliest reaction that leaves its central atom there. It has a range where a product can fall back or carry that atom off, or where the whole molecule, if it ignored its neighbours, would fill most sites but leaves within a second, as the further step that uses that state up takes a second or no time. Where r²SCAN+rVV10 has a by-product leave within that second, its calculated exit is the further step, and gives no range. By our own criterion the inhibitor stays where a lone molecule takes the layer's form within 100 s at 100 Pa, and then can't return to the gas within a second. A form that loses an H to a metal, or an acidic one to a bare metallic nitride's N or a metal's adsorbed O (whose hop to the metal is assumed), stays instead unless it's over 0.2 eV uphill in free energy, with that H adsorbed or gone as H₂ at 0.1 Pa, and always where we lack the H's energy. The layer is then taken to be complete, unless heat removes one of its molecules, or takes one over the top of a scission on a metal (other than a β hydrogen's), within a second, which may only thin it, and the precursor then has no rate. Nor has it where a form that wouldn't last crosses such a top, or loses one of two fragments other than H, sooner than it returns to the gas. Otherwise, where no form stays the surface is taken to be clean, though a few molecules may still break there, and where only another form does, whose layer wasn't calculated, the precursor has no rate. A layer is full by our own cut-off on what a further molecule gains, and a missing molecule's site is as it was before the inhibitor came. Further bonds, cross-links and reactions of a molecule's leftover ligands are left out, and only a few sorts of loss were searched. A form that has given off a by-product is assumed not to return, though on a hydroxylated oxide it might, by taking a neighbouring OH's proton.", "the_inhibitor's_fate": {"Mo(110)": {"note": "These leave out a possible way of decomposing, which wasn't searched.", "r²SCAN+rVV10": ["thins or decomposes", "thins or decomposes", "thins or decomposes"], "rev-vdW-DF2": ["thins or decomposes", "thins or decomposes", "thins or decomposes"], "optB88-vdW": ["thins or decomposes", "thins or decomposes", "thins or decomposes"]}, "SiOCH": {"note": "These leave out its decomposition, which has no calculated rate.", "r²SCAN+rVV10": ["stays", "stays", "stays"], "rev-vdW-DF2": ["stays", "stays", "stays"], "optB88-vdW": ["stays", "stays", "stays"], "HSE06-D3(BJ)": ["stays", "stays", "stays"], "ωB97M-V": ["stays", "stays", "stays"]}}, "at_400_C": {"the inhibitor": "By r²SCAN+rVV10, on Mo(110) the inhibitor thins or decomposes, and on SiOCH it stays. On Mo(110) heat breaks up a better-held molecule of the layer in very roughly 10^-11 s (C₆H₁₇N₂Si* → CH₂* + C₅H₁₅N₂Si*, -0.4 eV), though its fragments may rejoin. What that leaves can differ from the calculated gap. On SiOCH one more molecule would still lower the free energy, by about 0.5 eV, so a real layer may be denser, and may block better. On SiOCH the layer that we call full hides only 26% of the face, not counting any groups of the face's own. On SiOCH each of its molecules keeps a reactive group on its Si, whose further reactions are left out. On SiOCH no rate is given for the layer's loss by heat."}}}